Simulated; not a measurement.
{"formula": "Ho2NiB4O10", "space_group": "P2_1/c", "property": "magnetic ground state among collinear orders", "method": {"name": "r²SCAN+U (U = 2.4 eV on Ni)", "program": "our DFT code", "known_error": "On oxides and halides with a U in our tests, it told rightly whether a magnet has a net moment or is an antiferromagnet in 158 of 184, missed measured ordered moments by 0.3 μB on average, and gave an order to 10 of 11 that really have none. Its competing phases and elements may have used one too. Put on one zero, their energies agreed within 0.13 meV per atom in nine of ten, but about one magnetic run in fifty ended in another state."}, "notes": ["The moments are spins alone, and a site's is that within a sphere whose radius is about 0.4 of its atom's shortest bond.", "A label such as O1 counts that element's sites, in the structure's order.", "Ho is calculated as trivalent, with its 4f electrons held in the core, so their moment and levels are left out. Its PAW file is pslibrary's, regenerated with an added f projector that was set by agreement with VASP.", "In our tests on oxides of divalent Mn or Ni, the gap in r²SCAN with a U was mostly too narrow, by up to 1.8 eV."], "caution": "Some of these results are doubtful; see the notes after them.", "values": {"magnetic_order_without_4f_moments": "ferromagnetic", "kind_of_order_is_decided_in_this_method": false, "net_moment_without_4f_moments_μB_per_formula_unit": 2.0, "magnetisation_without_4f_moments_T": 0.15, "site_moments_without_4f_moments_μB": {"Ni": 1.67, "O1": 0.04, "O3": 0.04, "O5": 0.04}, "list_of_orders": [{"order": "spins opposed in none of the Ni–Ni pairs at 4.50 Å, all at 5.90 Å and none at 7.20 Å", "energy_meV_per_magnetic_atom": 0.0}, {"order": "spins opposed in none of the Ni–Ni pairs at 4.50 Å, half at 5.90 Å and all at 7.20 Å", "energy_meV_per_magnetic_atom": 0.0}, {"order": "spins opposed in none of the Ni–Ni pairs at 4.50 Å, half at 5.90 Å and none at 7.20 Å", "energy_meV_per_magnetic_atom": 0.0}, {"order": "parallel spins", "energy_meV_per_magnetic_atom": 0}, {"order": "spins opposed in all of the Ni–Ni pairs at 4.50 Å, half at 5.90 Å and all at 7.20 Å", "energy_meV_per_magnetic_atom": 0.2}]}, "structure": {"cell": {"a": 4.499, "b": 7.205, "c": 9.343, "beta": 91.28}, "sites": [["Ho", "4e", 0.0039, 0.1014, 0.6654], ["Ni", "2a", 0, 0, 0], ["B", "4e", 0.4633, 0.0961, 0.161], ["B", "4e", 0.472, 0.7349, 0.0849], ["O", "4e", 0.2231, 0.5965, 0.3334], ["O", "4e", 0.2502, 0.6079, 0.0392], ["O", "4e", 0.3217, 0.5925, 0.6427], ["O", "4e", 0.3259, 0.1702, 0.295], ["O", "4e", 0.3319, 0.2068, 0.0373]], "relaxed_in": "r²SCAN+U (U = 2.4 eV on Ni)", "starting_structure": "a measured one from the Crystallography Open Database"}, "ground_state": {"method": "r²SCAN+U", "program": "our DFT code", "energy_above_hull_meV_per_atom": 0}, "notes_on_the_results": {"notes": ["By their coarse meshes of k-points, the list's energies can be several meV off.", "The magnetic order is undecided, since the lowest states are too close to rank with confidence. One of them has opposed spins and no net moment, and the values are for another.", "This is the lowest state found from nine collinear starts. The list's distances and energies, per Ni, are from rougher runs with fewer k-points, on the structure relaxed from parallel spins. With the full k-points, and relaxed only where that promised a gain, the best other state lies within 0.1 meV per Ni of it. The gap depends on the order: in r²SCAN+U and on the same k-points, another state, with opposed spins and no net moment, has a gap that is 0.09 eV wider. The list leaves out further states, from +0.2 up."]}}